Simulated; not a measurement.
{"formula": "FeV(PO4)2", "space_group": "P2_1/m", "property": "band gap and magnetic moments under pressure", "method": {"name": "r²SCAN+U (U = 2.5 eV on Fe and 1 eV on V), from cells of slightly less and more volume with the shape and atoms relaxed, at 0 K", "program": "dft", "known_error": "In our tests of r²SCAN on nine mostly stiff crystals without moments, the gap's dE/d ln V was on average 1.0 eV from the measured one and its dE/dP 7 meV per GPa, though a soft crystal's error per GPa can be many times that, and those tests say nothing of a magnet's slopes."}, "notes": ["The remaining notes are on the crystal's structure and ground state.", "In our tests on oxides, the gap in r²SCAN with a U missed measured ones by 0.5 eV on average, and was about as often too wide as too narrow.", "r²SCAN+U can choose the wrong magnetic order, or give one to a crystal that really has none."], "structure": {"cell": {"a": 4.838, "b": 5.807, "c": 9.9, "beta": 90.43}, "sites": [["Fe", "2e", 0.036, 0.25, 0.2722], ["V", "2e", 0.4737, 0.25, 0.7695], ["P", "2e", 0.5895, 0.25, 0.0969], ["P", "2e", 0.9066, 0.25, 0.5942], ["O", "2e", 0.2136, 0.25, 0.6215], ["O", "2e", 0.2811, 0.25, 0.1213], ["O", "2e", 0.6461, 0.25, 0.9466], ["O", "2e", 0.8448, 0.25, 0.4445], ["O", "4f", 0.2416, 0.5456, 0.3313], ["O", "4f", 0.2623, 0.545, 0.8296]], "relaxed_in": "r²SCAN+U (U = 2.5 eV on Fe and 1 eV on V)", "starting_structure": "a calculated one from the Alexandria database"}, "values": {"gap_slope_with_pressure_meV_per_GPa": -19.2, "gap_slope_with_log_volume_eV": 1.22, "least_direct_gap_slope_with_log_volume_eV": 1.21, "log_moment_slope_with_log_volume": 0.06, "hydrostatic_bulk_modulus_GPa": 63.6}, "ground_state": {"method": "r²SCAN+U", "program": "dft", "energy_above_hull_meV_per_atom": 22, "band_gap_eV": 1.08, "magnetic_order": "antiferromagnetic"}, "notes_on_the_results": {"notes": ["With 2% less and more volume (steps of 0.02 in ln V), and the shape and atoms relaxed, in the same magnetic order, the pressure changes by +1.28 and −1.26 GPa, which is a bulk modulus of 63.6 GPa. Each 1% of volume changes a by 0.33%, b by 0.44% and c by 0.23%, and the angles too.", "The r²SCAN+U gap changes by −24 meV when squeezed and by +25 meV when stretched, so dE/d ln V is 1.22 eV and dE/dP is −19.2 meV per GPa.", "The least direct gap changes by −24 meV when squeezed and by +25 meV when stretched, so its dE/d ln V is 1.21 eV and its dE/dP is −19.0 meV per GPa.", "The integral of the spin density's size, which is 0.58 μB per atom, changes by −0.12% when squeezed and by +0.13% when stretched, so d ln m/d ln V is 0.06."]}, "run_times": {"this_property": ["r²SCAN+U relaxation in a fixed cell, 7 runs (48 atoms, 64 k-points, spin-polarised): from 66 s (2 steps) to 2.9 min (6 steps) on 16 vCPUs (AMD EPYC), summing to 14 min.", "r²SCAN+U single point with band energies, 3 runs (48 atoms, 64 k-points, bands at 37 k-points, spin-polarised): 45 to 50 s each on 16 vCPUs, summing to 2.3 min.", "Together these used 4.4 vCPU-hours."]}}